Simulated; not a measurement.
{"formula": "Sb2S3", "space_group": "Pnma", "property": "point defect", "of": {"defect": "S on Sb's site", "site": ["Sb", "4c", 0.029, 0.25, 0.1734]}, "method": {"name": "r²SCAN+rVV10 supercell at one k-point, searched from several starting structures in PBEsol, corrected for its size, and set against HSE06's band edges, with the energies of the states that are stable or nearly so from a larger supercell of 120 atoms", "program": "VASP 6.6.1, with our DFT code for the band edges and the permittivity, and pydefect 0.10.1 for the correction", "known_error": "This sort of defect wasn't checked systematically, but donors' levels deeper than 0.1 eV were 0.4 eV from measured ones on average, and anion vacancies' 0.6 eV; formation energies were 0.5 eV off for Schottky and Frenkel pairs, nearly all in halides, and a like calculation of neutral oxygen vacancies was 0.8 eV off; those tests had no larger supercell."}, "notes": ["Only the nearest neighbours are listed, so longer bonds may be left out. An element's sites are numbered in the order in which the structure lists them.", "The remaining notes are on the crystal's structure and ground state.", "The gap in r²SCAN+rVV10 is typically 20 to 30% too narrow, by our tests."], "caution": "The crystal's structure or ground state is in some doubt; see the notes after the results.", "structure": {"cell": {"a": 11.472, "b": 3.841, "c": 11.215}, "sites": [["Sb", "4c", 0.029, 0.25, 0.1734], ["Sb", "4c", 0.3525, 0.25, 0.9652], ["S", "4c", 0.0496, 0.25, 0.6224], ["S", "4c", 0.2048, 0.25, 0.3092], ["S", "4c", 0.376, 0.25, 0.5607]], "relaxed_in": "r²SCAN+rVV10", "starting_structure": "a measured one from the Crystallography Open Database"}, "values": {"host_band_gap_eV": 1.82, "stable_charges": [1, -1], "further_charges_may_be_stable": true, "transition_levels": [{"charges": "+1/-1", "above_valence_band_eV": 0.58, "below_conduction_band_eV": 1.25}], "formation_energy_with_fermi_level_at_valence_band_top_eV": {"+1": 0.35, "0": 0.99, "-1": 1.5}, "formation_energy_with_fermi_level_in_mid_gap_eV": 0.59, "growth_for_these_energies": {"favours_the_defect": "most", "chemical_potentials_from_elements_at_0_K_eV": {"S": 0.0, "Sb": -0.8}, "in_equilibrium_with": ["elemental S"]}, "opposite_growth": {"chemical_potentials_from_elements_at_0_K_eV": {"S": -0.53, "Sb": 0.0}, "in_equilibrium_with": ["elemental Sb"], "adds_to_formation_energy_eV": 1.33}, "capture_of_a_carrier": {"charge_before": 1, "captures": "electron", "zero_phonon_line_eV": 1.18, "relaxation_energy_eV": 1.23, "mean_phonon_energy_meV": 11, "huang_rhys_factor": 113.3, "classical_barrier_to_nonradiative_capture_eV": 0.0, "emission_peak_if_radiative_eV": null, "emission_width_at_300_K_eV": null}}, "ground_state": {"method": "r²SCAN+rVV10", "program": "our DFT code", "energy_above_hull_meV_per_atom": 0, "magnetic_order": "none"}, "notes_on_the_results": {"notes": ["Charges from +1 to −1 were calculated, in a supercell of 60 atoms whose images lie 11.2 Å apart. There, at one mean-value k-point, away from Γ, VASP relaxed 24 defect structures with PBEsol, and then, with r²SCAN+rVV10, the best at each charge that the defect held. A relaxation stops, often at its first step in the second functional, once it is predicted to gain under 4 meV more in the first or 8 meV in the second, and that gain is counted. One that runs out of steps may have up to 50 meV left. The size correction (after Kumagai and Oba) uses a static permittivity of 11 to 124 by axis. Each of two sites of Sb had its own search through the charges. The numbers here are for the site Sb1, on which the defect costs least in r²SCAN+rVV10, to within 0.05 eV, at a charge of −1.", "Aligned by the mean electrostatic potential, HSE06's valence-band top lies 0.21 eV below r²SCAN+rVV10's, and its conduction-band bottom 0.17 eV above r²SCAN+rVV10's, whose gap is 1.45 eV with the supercell's settings. These values leave out spin–orbit coupling, which narrows the ground state's gap by 0.05 eV. Unless it is said below, a deep level stays put while those edges move, so its depth changes by that edge's shift.", "With r²SCAN+rVV10, VASP also relaxed the states that are stable or nearly so in a larger supercell, of 120 atoms whose images lie 16.0 Å apart, and corrected them likewise. That changed their energies by −0.01 eV at +1, −0.01 eV at 0 and +0.01 eV at −1. The results include those changes, while the structures, the relaxation that follows a capture and any other state's energy are the first cell's. Counting from the valence-band top, the first cell alone gave (+1/−1) at 0.57 eV.", "The level (+1/−1) takes more than one electron at once, but there the charge 0 lies 0.07 eV higher, so near that a negative U isn't shown.", "At a charge of +1, it has 3 S at 2.08 Å, where Sb had 3 S at 2.54 Å, and lies 0.6 Å off the site. At a charge of −1, it has 2 S at 2.05 Å, where Sb had 3 S at 2.54 Å (of which 1 S is now 3.31 Å away), and lies 0.8 Å off the site.", "At a charge of +1 the defect can capture an electron from the conduction-band bottom, which frees 1.18 eV. The atoms then move, by 7.5 amu^½ Å in mass-weighted distance, and give 1.23 eV to phonons, which is more than that, so it gives off no light. Of that relaxation, 0.11 eV is the correction for the cell's size, mostly for the ions' polarisation beyond it. The motion and its forces are only those within the cell. By the forces that set off that motion, the phonons' mean energy is 11 meV, and so the Huang–Rhys factor is 113. The two states' parabolas cross 0.00 eV up, which is the classical barrier to capture without light. Any error in HSE06's gap passes into these energies. This capture is at the level (+1/0), 0.65 eV above the valence-band top and 1.18 eV below the conduction-band bottom. That isn't among the levels above, since the state at a charge of 0 misses being stable by 0.07 eV where it comes nearest. In that state, with one unpaired electron and 35% of the atoms' spin on one S, it has 2 S at 2.02 Å, where Sb had 3 S at 2.54 Å (of which 1 S is now 3.12 Å away), and lies 0.7 Å off the site. Stiff modes rule the phonons' mean energy, so the Huang–Rhys factor is a lower bound. In our tests in GaN, this method's emission peaks were 0.15 to 0.9 eV too low.", "The levels on the other site are only for information, and are from r²SCAN+rVV10's energies in the first supercell, counted from HSE06's valence-band top. On Sb2 it costs 0.33 eV more in mid-gap, and has (+1/−1) at 0.70 eV.", "With the Fermi level less than 0.32 eV below the conduction-band bottom its energy is below zero, so it would form until it had pushed the Fermi level back.", "The remaining notes are on the crystal's structure and ground state.", "Only estimates put some other structures of this formula higher, so one may still be lower. They rest partly on a stored DFT result in ABINIT's r²SCAN, shifted by a fit to the scale of our DFT code's r²SCAN+rVV10, and partly on a structure that a learned potential relaxed, and DFT didn't."]}, "run_times": {"this_property": ["Our DFT code, r²SCAN single point, 2 runs (20 atoms): 10 s (20 k-points) and 14 s (90 k-points) on 4 vCPUs.", "Our DFT code, r²SCAN single point with band energies, 6 runs (20 atoms): from 13 s (48 k-points, bands at 4 k-points) to 35 s (20 k-points, bands at 16 k-points) on 4 vCPUs, summing to 2.1 min.", "Our DFT code, HSE06 single point with band energies (20 atoms, 32 k-points, bands at 2 k-points): 1.9 min on 32 vCPUs (AMD EPYC).", "Our DFT code, r²SCAN DFPT Γ-point phonons, permittivity and Born charges with their ground state (20 atoms, 32 k-points, further k-points of its own for the field's response): 2.3 min on 16 vCPUs (AMD EPYC).", "Our DFT code, r²SCAN DFPT Γ-point phonons with their ground state (20 atoms, 126 k-points): 2.0 min on 16 vCPUs (AMD EPYC).", "pydefect, finite-size charge corrections, 31 runs: 2 to 5 s each on 4 vCPUs, summing to 93 s.", "Its runs, timed or not, include those on the perfect crystal, and any on an element, but not those behind its hull of competing phases."]}}